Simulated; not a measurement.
{"formula": "Bi", "space_group": "R-3m", "property": "formation and cohesive energy", "units": {"cohesive energy": "eV per atom"}, "notes": ["The measured volume is a single paper's, mostly at room temperature, and other papers' can differ from it by 1 or 2%.", "These energies are for 0 K, without zero-point motion, and without spin–orbit coupling unless their method names it.", "The starting structure is a measured one from the Crystallography Open Database, with 2 atoms in the primitive cell.", "A method without structure_from relaxed the crystal itself. Its time sums all of its runs on this crystal, with any search of magnetic orders. A method with structure_from starts from that ground state, whose runs its time leaves out, and so does one with relaxed_again_from, which then relaxes the crystal by its own method. Runs on elements and free atoms, which many crystals share, are mostly left out too. Machines differ, so like runs' times can differ severalfold. K-points are counted before symmetry."], "calculated": {"meta-GGAs": [{"method": "r²SCAN", "program": "our DFT code", "values": {"cohesive energy": 2.28}, "volume_above_measured_percent": 4.0, "vCPU_hours": 0.1, "longest_run": "Our DFT code, r²SCAN relaxation (2 atoms, 15×15×15 k-mesh, 6 steps): 12 s on 16 vCPUs (Intel Xeon)"}, {"method": "r²SCAN", "program": "VASP 6.6.1", "values": {"cohesive energy": 2.28}, "volume_above_measured_percent": 3.4}, {"method": "r²SCAN+rVV10", "program": "our DFT code", "values": {"cohesive energy": 2.55}, "volume_above_measured_percent": 0.3, "vCPU_hours": 0.13, "longest_run": "Our DFT code, r²SCAN+rVV10 relaxation (2 atoms, 15×15×15 k-mesh, 6 steps): 11 s on 16 vCPUs (Intel Xeon)"}]}}